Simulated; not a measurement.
{"property": "core-level binding energies and their shifts (XPS)", "surface": "hydroxylated monoclinic HfO₂(001), with 7.6 bridging OH per nm²", "species": "What this step leaves on the surface.", "step": "Later ligand exchange, on hydroxylated monoclinic HfO₂(001), with 7.6 bridging OH per nm²: first Hf(NEtMe)₄ binds at O–H and loses NEtMe as HNEtMe; then the grafted group loses NEtMe as HNEtMe to another O–H; and in this step the grafted group loses NEtMe as HNEtMe to another O–H", "equation": "O–H* + (O)₂Hf(NEtMe)₂* → (O)₃Hf(NEtMe)* + HNEtMe", "notation": "A star marks what is bound to the surface. The atoms before a grafted atom count the surface's hydrogens that its ligands have taken, and it may be bonded to more. NEtMe is ethylmethylamido.", "molecules": ["Hf(NEtMe)₄, tetrakis(ethylmethylamido)hafnium (TEMAH)", "HNEtMe, ethylmethylamine"], "structure_from": "r²SCAN+rVV10 in our DFT code relaxed it, after a search with a learned potential. In that functional the step's energy is +0.81 eV, where a negative one is downhill. That doesn't show that the step occurs, and the product may have lower forms.", "series": ["Core levels after a step on several surfaces: first Hf(NEtMe)₄ binds at X–H and loses NEtMe as HNEtMe; then the grafted group loses NEtMe as HNEtMe to another X–H; and in this step the grafted group loses NEtMe as HNEtMe to another X–H, changing the surface", "Core levels after a step on hydroxylated monoclinic HfO₂(001), with 7.6 bridging OH per nm²: first HfL₄ binds at O–H and loses L as HL; then the grafted group loses L as HL to another O–H; and in this step the grafted group loses L as HL to another O–H, changing the ligand L", "Core levels after a step on hydroxylated monoclinic HfO₂(001), with 7.6 bridging OH per nm²: Hf(NEtMe)₄ loses one NEtMe after another, the first as it arrives from the gas, changing the number of ligands already lost"], "slab": "The slab was cut from the bulk crystal, with 4 trilayers, of which the lowest is held. Water was split on it, at places that were sought with the learned potential PET-MAD and ranked in r²SCAN+rVV10. Its back has the same ending, which is held too. Here its cell has 72 O, 33 Hf, 21 H, 3 C and N in all, on 1.06 nm², which makes 0.95 of the added species per nm².", "definition": "A binding energy is the energy that takes one electron out of that atom's core shell, with the other electrons relaxed and the nuclei held, as in the main line of an X-ray photoelectron spectrum (XPS). It counts from the clean face's vacuum level, with the substrate's own lines held where they are on the clean face, as spectra are aligned in practice. A measured spectrum counts from the sample's Fermi level, and so lies several eV lower, so it's the distances between the lines here, the substrate's included, that compare with one. A shift is this line less the other, so that a positive one is a higher binding energy. Its initial-state part is the change in the depth of the shell's Kohn–Sham level without a hole, and its final-state part is the rest, which is negative where the hole is better screened. Satellites, multiplets and vibrations are left out.", "method": "Plane-wave PAW DFT in VASP 6.6.1, in r²SCAN, HSE06 and PBEsol, all on that one structure, with a cutoff of 450 eV, real-space projectors, Gaussian smearing of 0.05 eV, the Γ point, and the Coulomb kernel cut off across the vacuum. The PAW files are O, Hf_sv_GW, H, C and N_GW. Each energy is the difference of two self-consistent total energies, with and without the hole (ΔSCF). The hole is spherical and has no spin, and the rest of the core is frozen. The runs have no spin. The electron leaves the slab. Our own classical correction turns the thin slab, with a hole in every cell, into a thick solid with one hole. It treats the hole as a charge in a layered dielectric (after Komsa and Pasquarello, Phys. Rev. Lett. 110, 095505, 2013), whose permittivity is the slab's own answer to a field in r²SCAN. With a hole the bands' fillings are held, with few or no empty bands, so VASP's warnings of too few bands and of their order are expected. The energy is minimised until a step gains under 3 meV, or for at most 16 steps (twice, if those still gain over 30), in PBEsol from the ground state's orbitals, and then in each other functional from the last one's. That aims at the state which grows out of the ground state, though where the hole pulls an empty level down, electrons can drift into it. Charges are Bader's, from critic2, and count the hole's own. They're only a rough guide to a shift, since a hole makes its atom's basin swell, and the border between two atoms of one element moves easily. So a species' gain of Bader electrons overstates what the hole draws from the slab, most of all where its atom is bonded to the surface. A bond here is a distance within about 0.4 Å of the sum of two covalent radii.", "scale": "The calculation gives only differences, so each functional is made to match one measured line of each element, which no shift depends on: Hf 4f7/2 at 14.2 eV from the Fermi level in hafnium (as given by the X-Ray Data Booklet), with HSE06 made to match r²SCAN on HfCl4 gas instead; N 1s at 405.52 eV in NH3 gas (as given by Jana and Herbert, 2023); C 1s at 290.84 eV in CH4 gas (as given by Wang and Chong, 2025); O 1s at 539.9 eV in H2O gas (as given by Ozaki et al., 2016). ", "known_errors": "Our lab check was on OH, water and small molecules on oxides, half of them on TiO₂. r²SCAN missed 14 measured shifts between two lines of one element in one sample by 0.30 eV on average, or 11% of their mean size (HSE06 by 0.31 eV and PBEsol by 0.29 eV), and by 1.1 at most, and had the right sign in 14 of the 14 of 0.2 eV or more. It missed 4 distances between lines of unlike elements by 0.34 eV on average, or 0.16% (HSE06 by 0.26 eV and PBEsol by 0.53 eV), and by 0.5 at most. That met our own marks. It had no case like this one, with such a species on this sort of substrate, so these values' errors may be larger. A transition metal's own line in a compound is less sure: r²SCAN missed 6 measured shifts of Ti, Cr, Fe and Co between gases by 0.45 eV on average, or 18% (HSE06 by 0.30 eV). The scale of Hf is set in a metallic crystal, and carries over to other materials less well. On such scales r²SCAN's binding energies of gases were off from measurements by -0.1 to +0.1 eV for Sn, -1.2 to -0.3 eV for Ti, -1.1 to -0.3 eV for Cr, +0.3 to +0.4 eV for Fe and +0.2 to +0.9 eV for Co (at most 0.3%), and no other element was tested. A distance between such a line and another element's has that error too, and shifts between like compounds should be surer. On the molecules by which we chose the PAW files, r²SCAN's shifts differed on average from those of all-electron PySCF, whose whole core relaxes, by 0.04 eV for Hf (2%; 3 molecules; 0.25 eV in the final-state part alone), 0.04 eV for N (1%; 8 molecules; 0.02 eV in the final-state part alone), 0.05 eV for C (1%; 10 molecules; 0.03 eV in the final-state part alone) and 0.03 eV for O (2%; 8 molecules; 0.05 eV in the final-state part alone). In tests on a few insulators and semiconductors, a line moved by 0.03 eV on average and 0.16 at most with the holes twice as far apart, at the same coverage (21 holes, in PBEsol); by 0.03 eV on average and 0.10 at most with a thicker slab (9 holes, in PBEsol); by 0.01 eV on average and 0.08 at most with a finer k-mesh (15 holes, in PBEsol); by 0.03 eV on average and 0.13 at most with a cutoff of 600 eV and exact projectors (9 holes, in r²SCAN). Between our thin slabs of one compound, the distance of the substrate's own lines from each other varies by up to about 0.4 eV (0.7 in SrTiO₃). No shift of a surface species from a free molecule was checked against measurements, and such a one also has the error of the face's vacuum level. The lines are for this coverage, and include the field of the species in the other cells. In three PBEsol tests outside metals, a quarter of the coverage moved a line by 0.14 to 0.37 eV, or 14 to 27% of the species' change to the vacuum level. A line also depends on its structure: bonds 0.02 Å shorter moved one molecule's Hf 4f by 0.22 eV.", "substrate": {"about": "Its own lines are of a hole on one atom near the clean slab's middle, which is only 5 Å under its outermost atoms, moved by their initial-state shifts to the mean of that element's atoms there.", "binding_energy_eV": {"Hf 4f7/2": {"r²SCAN": 21.39, "HSE06": 21.39, "PBEsol": 21.0}, "O 1s": {"r²SCAN": 535.3, "HSE06": 535.31, "PBEsol": 535.4}}, "standard_deviation_of_those_atoms'_levels_in_r²SCAN_eV": {"Hf": 0.03, "O": 0.16}, "electronic_permittivity_in_the_slab's_middle_in_r²SCAN": 4.3, "change_of_the_vacuum_level_from_the_clean_face's_in_r²SCAN_eV": -0.55}, "lines": [{"line": "Hf 4f7/2", "atom": "Hf1", "which_is": "Hf in C3H8HfN, bonded to N, and to 4 O of the surface", "atoms_like_it_with_itself": 1, "bond_lengths_ang": {"N": [2.03], "surface O": [2.0, 2.02, 2.05, 2.09]}, "height_over_the_clean_face's_outermost_heavy_atom_ang": 0.8, "binding_energy_eV": {"r²SCAN": 20.98, "HSE06": 20.99, "PBEsol": 20.63}, "shifts": [{"from": "the substrate's own line", "eV": {"r²SCAN": -0.41, "HSE06": -0.4, "PBEsol": -0.37}, "initial-state_part_in_r²SCAN_eV": -0.62, "final-state_part_in_r²SCAN_eV": 0.21}, {"from": "free Hf(NEtMe)4's Hf bonded to 4 N", "eV": {"r²SCAN": 0.85, "HSE06": 0.86, "PBEsol": 0.77}, "initial-state_part_in_r²SCAN_eV": 1.47, "final-state_part_in_r²SCAN_eV": -0.62}], "in_r²SCAN": {"bader_charge_without_and_with_the_hole_e": [2.51, 2.6], "species'_gain_of_bader_electrons_with_the_hole": 0.56, "correction_for_the_hole's_images_already_included_eV": 3.41}}, {"line": "N 1s", "atom": "N2", "which_is": "N in C3H8HfN, bonded to 2 C and Hf", "atoms_like_it_with_itself": 1, "bond_lengths_ang": {"C": [1.45, 1.45], "Hf": [2.03]}, "height_over_the_clean_face's_outermost_heavy_atom_ang": 2.8, "binding_energy_eV": {"r²SCAN": 402.73, "HSE06": 402.81, "PBEsol": 402.86}, "shifts": [{"from": "free Hf(NEtMe)4's N bonded to 2 C and Hf", "eV": {"r²SCAN": -0.02, "HSE06": 0.0, "PBEsol": -0.07}, "initial-state_part_in_r²SCAN_eV": 0.66, "final-state_part_in_r²SCAN_eV": -0.68}], "in_r²SCAN": {"bader_charge_without_and_with_the_hole_e": [-1.33, -1.21], "species'_gain_of_bader_electrons_with_the_hole": 0.24, "correction_for_the_hole's_images_already_included_eV": 3.67}}, {"line": "C 1s", "atom": "C3", "which_is": "C in C3H8HfN, bonded to 2 H, N and C", "atoms_like_it_with_itself": 1, "bond_lengths_ang": {"H": [1.1, 1.1], "N": [1.45], "C": [1.52]}, "height_over_the_clean_face's_outermost_heavy_atom_ang": 3.6, "binding_energy_eV": {"r²SCAN": 290.8, "HSE06": 290.87, "PBEsol": 290.77}, "shifts": [{"from": "free Hf(NEtMe)4's C bonded to 2 H, N and C", "eV": {"r²SCAN": -0.02, "HSE06": 0.01, "PBEsol": -0.07}, "initial-state_part_in_r²SCAN_eV": 0.68, "final-state_part_in_r²SCAN_eV": -0.7}], "in_r²SCAN": {"bader_charge_without_and_with_the_hole_e": [0.44, -0.69], "species'_gain_of_bader_electrons_with_the_hole": 0.16, "correction_for_the_hole's_images_already_included_eV": 3.79}}, {"line": "C 1s", "atom": "C4", "which_is": "C in C3H8HfN, bonded to 3 H and N", "atoms_like_it_with_itself": 1, "bond_lengths_ang": {"H": [1.1, 1.1, 1.1], "N": [1.45]}, "height_over_the_clean_face's_outermost_heavy_atom_ang": 3.6, "binding_energy_eV": {"r²SCAN": 290.9, "HSE06": 290.96, "PBEsol": 290.83}, "shifts": [{"from": "free Hf(NEtMe)4's C bonded to 3 H and N (the mean of 4 such atoms, at 290.79 eV in r²SCAN, which lie from 290.73 to 290.92)", "eV": {"r²SCAN": 0.11, "HSE06": 0.15, "PBEsol": 0.07}, "initial-state_part_in_r²SCAN_eV": 0.69, "final-state_part_in_r²SCAN_eV": -0.58}], "in_r²SCAN": {"bader_charge_without_and_with_the_hole_e": [0.41, -0.73], "species'_gain_of_bader_electrons_with_the_hole": 0.17, "correction_for_the_hole's_images_already_included_eV": 3.82}}, {"line": "C 1s", "atom": "C5", "which_is": "C in C3H8HfN, bonded to 3 H and C", "atoms_like_it_with_itself": 1, "bond_lengths_ang": {"H": [1.09, 1.1, 1.1], "C": [1.52]}, "height_over_the_clean_face's_outermost_heavy_atom_ang": 2.6, "binding_energy_eV": {"r²SCAN": 290.02, "HSE06": 290.07, "PBEsol": 289.97}, "shifts": [{"from": "free Hf(NEtMe)4's C bonded to 3 H and C", "eV": {"r²SCAN": -0.08, "HSE06": -0.05, "PBEsol": -0.14}, "initial-state_part_in_r²SCAN_eV": 0.76, "final-state_part_in_r²SCAN_eV": -0.84}], "in_r²SCAN": {"bader_charge_without_and_with_the_hole_e": [-0.04, -1.13], "species'_gain_of_bader_electrons_with_the_hole": 0.13, "correction_for_the_hole's_images_already_included_eV": 3.67}}, {"line": "O 1s", "atom": "O6", "which_is": "surface O bonded to H and Hf, and to Hf of the species", "atoms_like_it_with_itself": 1, "bond_lengths_ang": {"H": [0.96], "Hf": [2.21], "species Hf": [2.09]}, "height_over_the_clean_face's_outermost_heavy_atom_ang": 0.8, "binding_energy_eV": {"r²SCAN": 537.04, "HSE06": 537.07, "PBEsol": 537.02}, "shifts": [{"from": "the substrate's own line", "eV": {"r²SCAN": 1.74, "HSE06": 1.75, "PBEsol": 1.61}, "initial-state_part_in_r²SCAN_eV": 0.61, "final-state_part_in_r²SCAN_eV": 1.13}], "in_r²SCAN": {"bader_charge_without_and_with_the_hole_e": [-1.33, -0.8], "correction_for_the_hole's_images_already_included_eV": 3.34}}, {"line": "Hf 4f7/2", "atom": "Hf7", "which_is": "surface Hf bonded to 6 O", "atoms_like_it_with_itself": 1, "bond_lengths_ang": {"O": [1.97, 2.0, 2.01, 2.15, 2.16, 2.33]}, "height_over_the_clean_face's_outermost_heavy_atom_ang": -1.5, "binding_energy_eV": {"r²SCAN": 20.94, "HSE06": 20.92, "PBEsol": 20.58}, "shifts": [{"from": "the substrate's own line", "eV": {"r²SCAN": -0.45, "HSE06": -0.46, "PBEsol": -0.42}, "initial-state_part_in_r²SCAN_eV": -0.66, "final-state_part_in_r²SCAN_eV": 0.21}], "in_r²SCAN": {"bader_charge_without_and_with_the_hole_e": [2.59, 2.74], "correction_for_the_hole's_images_already_included_eV": 3.06}}, {"line": "O 1s", "atom": "O8", "which_is": "surface O bonded to 2 Hf", "atoms_like_it_with_itself": 1, "bond_lengths_ang": {"Hf": [1.97, 1.97]}, "height_over_the_clean_face's_outermost_heavy_atom_ang": -0.7, "binding_energy_eV": {"r²SCAN": 534.64, "HSE06": 534.61, "PBEsol": 534.74}, "shifts": [{"from": "the substrate's own line", "eV": {"r²SCAN": -0.67, "HSE06": -0.7, "PBEsol": -0.67}, "initial-state_part_in_r²SCAN_eV": -0.71, "final-state_part_in_r²SCAN_eV": 0.04}], "in_r²SCAN": {"bader_charge_without_and_with_the_hole_e": [-1.25, -0.74], "correction_for_the_hole's_images_already_included_eV": 3.11}}, {"line": "O 1s", "atom": "O9", "which_is": "surface O bonded to 2 Hf, and to Hf of the species", "atoms_like_it_with_itself": 2, "bond_lengths_ang": {"Hf": [2.07, 2.14], "species Hf": [2.02]}, "height_over_the_clean_face's_outermost_heavy_atom_ang": -0.1, "binding_energy_eV": {"r²SCAN": 535.06, "HSE06": 535.1, "PBEsol": 535.18}, "shifts": [{"from": "the substrate's own line", "eV": {"r²SCAN": -0.24, "HSE06": -0.21, "PBEsol": -0.22}, "initial-state_part_in_r²SCAN_eV": -0.36, "final-state_part_in_r²SCAN_eV": 0.12}], "in_r²SCAN": {"bader_charge_without_and_with_the_hole_e": [-1.28, -0.78], "range_of_the_like_atoms'_initial-state_shifts_from_this_one_eV": [0.0, 0.18], "correction_for_the_hole's_images_already_included_eV": 3.24}}, {"line": "O 1s", "atom": "O10", "which_is": "surface O bonded to 2 Hf, and to Hf of the species", "atoms_like_it_with_itself": 1, "bond_lengths_ang": {"Hf": [2.15, 2.21], "species Hf": [2.0]}, "height_over_the_clean_face's_outermost_heavy_atom_ang": -0.1, "binding_energy_eV": {"r²SCAN": 535.65, "HSE06": 535.69, "PBEsol": 535.74}, "shifts": [{"from": "the substrate's own line", "eV": {"r²SCAN": 0.35, "HSE06": 0.38, "PBEsol": 0.34}, "initial-state_part_in_r²SCAN_eV": 0.22, "final-state_part_in_r²SCAN_eV": 0.13}], "in_r²SCAN": {"bader_charge_without_and_with_the_hole_e": [-1.31, -0.79], "correction_for_the_hole's_images_already_included_eV": 3.23}}], "agreement_of_the_functionals": {"shifts_whose_sign_they_agree_on": 7, "shifts_whose_sign_they_disagree_on": 0, "other_shifts_within_0.1_eV_of_zero_in_one_or_more": 4, "their_mean_span": "0.07 eV, or 15% of the shifts' mean size"}, "clean_face's_top_atoms'_binding_energies_in_r²SCAN_eV": ["O bonded to H and 2 Hf, 0.0 Å deep: 536.45", "Hf bonded to 6 O, 1.2 Å deep: 21.38", "Hf bonded to 7 O, 1.5 Å deep: 21.54", "O bonded to 2 Hf, 0.3 Å deep: 534.67", "O bonded to 3 Hf, 1.7 Å deep: 535.20", "O bonded to 4 Hf, 2.8 Å deep: 535.68", "O bonded to H and 2 Hf, 0.7 Å deep: 536.60"], "structure": {"about": "In Å, with z along the outward normal. The atoms with lines are numbered, and the rest of the species and the slab's nearest atoms follow.", "cell_ang": [[10.179, 0.0, 0.0], [0.0, 10.368, 0.0], [0.0, 0.0, 26.0]], "atoms": ["Hf1 0.00 0.00 0.00", "N2 0.33 -0.29 1.99", "C3 -0.07 -1.48 2.71", "C4 1.08 0.65 2.79", "C5 -0.79 -2.45 1.79", "O6 -1.82 1.02 -0.01", "Hf7 5.20 -2.33 -2.38", "O8 4.18 -0.84 -1.58", "O9 1.37 -1.17 -0.90", "O10 1.05 1.38 -0.98", "H -1.13 -3.34 2.33", "H -0.12 -2.80 0.99", "H -1.68 -2.00 1.34", "H 0.81 -1.97 3.15", "H -0.73 -1.21 3.55", "H 2.00 0.20 3.18", "H 0.49 1.01 3.65", "H 1.36 1.53 2.21", "H -2.46 1.34 0.63", "Hf 2.52 0.11 -2.04", "O 6.21 -3.50 -1.11", "O 3.58 -3.47 -2.71", "O -1.14 -0.99 -1.38", "Hf 0.24 -2.32 -2.30", "O 6.80 -1.16 -3.20", "Hf 0.28 2.86 -2.34", "O 4.54 -1.65 -4.32", "Hf -2.68 0.41 -1.95", "H 2.07 3.28 -0.46", "O 6.37 -3.85 -3.69", "O 1.82 -1.20 -3.44", "O 1.46 3.91 -0.85", "O 0.93 -3.83 -1.15", "O -4.15 1.40 -1.12", "O 1.28 1.34 -3.62", "H 7.13 -6.94 -0.39", "O -1.43 1.77 -2.66", "O 3.56 1.84 -2.58", "H -0.38 5.03 -1.06", "Hf 2.84 -2.75 -4.64", "Hf 7.37 -4.81 -2.04", "Hf 5.74 -0.15 -4.97"]}, "run_times": ["the ground state of a slab in VASP, in PBEsol and then r²SCAN and then HSE06, with its answer to a field (130 atoms): 2,423 s on 16 vCPUs (AMD EPYC).", "a core hole of a slab in VASP, in PBEsol and then r²SCAN and then HSE06, 10 runs (130 atoms): 1,327 to 3,049 s each on 16 vCPUs (AMD EPYC, Intel Xeon)."]}